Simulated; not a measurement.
{"formula": "Sc2TiO5", "space_group": "Cmc2_1", "property": "refractive index and optical absorption", "method": {"name": "r²SCAN by independent particles, moved to HSE06's gap, without excitons, local fields, phonons or spin–orbit coupling", "program": "dft", "known_error": "In our tests on 54 crystals with direct gaps over 1.2 eV, it missed the refractive index measured below the gap by 3% on average, while Abbe numbers were about a quarter too high, and absorption near the edge was often only half the measured."}, "notes": ["The onsets share the error of HSE06's gap. In our tests on 35 oxides of early transition metals to which it gave over 4 eV, HSE06's gap was always wider than the measured one, mostly an edge of absorption, by 1.0 eV on average.", "Coordinates of k are in the reciprocal axes of the conventional cell.", "The remaining notes are on the crystal's structure and ground state.", "In a wide-gap oxide of Ti, V, Nb, Ta, Mo or W, the gap in r²SCAN is typically 0 to 15% below the measured edge of absorption, by our tests."], "values": {"refractive_index_at_long_wavelengths": 2.01, "electronic_permittivity": 4.06, "refractive_index_at_589_nm": 2.06, "refractive_index_at_589_nm_by_polarisation": {"along a": 2.04, "along b": 2.09, "along c": 2.05}, "birefringence_at_long_wavelengths": 0.044, "birefringence_at_589_nm": 0.046, "abbe_number": 31, "onset_of_direct_absorption_at_1_per_μm_eV": 5.04, "onset_above_band_gap_eV": 0.06, "onset_of_direct_absorption_at_10_per_μm_eV": 5.42, "direct_absorption_at_589_nm_per_μm": 0, "efficiency_of_an_ideal_solar_cell_0.5_μm_thick_by_direct_absorption_percent": 0.0}, "structure": {"cell": {"a": 3.844, "b": 10.14, "c": 10.242}, "sites": [["Sc", "4a", 0, 0.1372, 0], ["Sc", "4a", 0, 0.1943, 0.3129], ["Ti", "4a", 0, 0.1331, 0.6226], ["O", "4a", 0, 0.0371, 0.1824], ["O", "4a", 0, 0.0539, 0.455], ["O", "4a", 0, 0.2289, 0.8049], ["O", "4a", 0, 0.3008, 0.4957], ["O", "4a", 0, 0.3148, 0.1332]], "relaxed_in": "r²SCAN", "starting_structure": "a calculated one from the Materials Project"}, "ground_state": {"method": "r²SCAN", "program": "dft", "energy_above_hull_meV_per_atom": 0, "magnetic_order": "none"}, "notes_on_the_results": {"notes": ["Every transition is moved up by 1.27 eV, which makes the least direct gap 5.03 eV, as in HSE06. The band gap in HSE06 is 4.98 eV, and without phonons nothing is absorbed between the two.", "The transition across r²SCAN's least direct gap, at a point near k = (0, 0.22, 0), is weak: its Kane energy 2|p|²/m is 0.34 eV, as a mean over polarisations (1.0 along a, 0.00 along b and 0.00 along c). The first transition at that point whose mean Kane energy is 1 eV or more lies 1.92 eV higher.", "Some polarisation reaches 1 per μm at 5.03 eV, and at 5.32 eV all of them do, a spread of 0.30 eV. By axis, it is first reached at 5.03 eV along a, 5.32 eV along b and 5.28 eV along c.", "Up to 12 eV, the mean ε₂, smoothed, has peaks of 4.6 at 6.1 eV, 6.4 at 8.4 eV and 6.6 at 10.4 eV."]}, "run_times": {"this_property": ["HSE06 single point with band energies (16 atoms, 24 k-points, bands at 3 k-points): 52 s on 16 vCPUs (AMD EPYC).", "r²SCAN single point with independent-particle optics, 2 runs (16 atoms, 80 k-points): 24 s (1 k-point for the optics, 57 empty bands) and 2.6 min (75 empty bands) on 4 vCPUs (AMD EPYC).", "Together these used 26 vCPU-minutes."]}}